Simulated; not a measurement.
{"material": "amorphous C₇₂Si₂₈ at 2.034 g/cm³", "family": "covalent amorphous films", "design": {"base": "C", "second": "Si", "second_percent": 28, "third": null, "third_percent": 0, "fourth": null, "fourth_percent": 0, "packing": 72}, "method": "VASP, version 6.6.1. Learned potentials (NEP89, and with Si also a NEP fitted to PBEsol) cool six melts of 100 to 155 atoms at the design's density, with springs that keep H₂, N₂ and O₂ from forming, and with Si also keep O from bonding to C or H. Each melt is cooled at four rates, and PET-MAD anneals the lowest in energy of those with no crystallites or stacked layers, so a design can end amorphous only because it was cooled faster. r²SCAN+rVV10 (PAW, one k-point) relaxes each glass's atoms at 0 K, and gives its stresses under strains of 1.5%, in which the potential proposes how the ions follow. Directions in which it slides are pinned, which can raise a modulus and lower κ, and a cell over 1.6 times as stiff as the median is left out. On four cells, r²SCAN gives the spectrum of independent electrons, whose empty bands are raised by HSE06's shift, and a finite field gives ε∞ and the Born charges, for κ. Where those miss their sum rule by over 0.015 e an atom the field is run again, and one that stays over 0.1 is left out. The index is from that ε∞, with the spectrum's dispersion. A cell has no ε∞ where its r²SCAN gap at the field's one k-point is under 0.25 eV, or where ε∞ differs by over 1.4 times between axes, is over 20, or lies far above its own spectrum's sum. Each cell's numbers of atoms are rounded so that it has an even number of electrons. The random starts are fixed, so a design always gives the same cells, and designs a point or two apart often share some.", "check_against_measurements": {"summary": "Against measurements on deposited films, at their measured densities, this method's mean error, and its root-mean-square error in a change, were: Young's modulus 15% high and 31% (9 cases, and 4 with no value); index 31% high and 76% (10 cases, and 7 with no value); dielectric constant κ 4% low and 23% (13 cases, and 1 with no value). Over amorphous materials of all sorts, they were 1% high and 2% for 50 bond lengths, and 1% high and 13% for 53 coordination numbers. The index did no better than predicting no change. No formation energy or thermal conductivity was compared.", "properties": {"Young's modulus": {"bar": "missed, with an error in a change of 31%, against a bar of 22% and 143% for predicting no change", "least_change_taken_as_resolved": "37%"}, "dielectric constant κ": {"bar": "missed, with an error in a change of 23%, against a bar of 15% and 40% for predicting no change", "least_change_taken_as_resolved": "27%"}, "mean bond length": {"bar": "missed, with an error in a change of 2.7% among films, against a bar of 2% and 22% for predicting no change", "least_change_taken_as_resolved": "4%"}, "mean coordination number": {"bar": "missed, with an error in a change of 13% (15% among films), against a bar of 10% and 69% for predicting no change", "least_change_taken_as_resolved": "17%"}}, "failed": {"refractive index": "an error in a change of 76%, against a bar of 3.5% and 18% for predicting no change"}}, "no_result": "Too few cells gave a relaxed glass. 4 of the 6 melts ended with crystallites or stacked layers, and are left out. Cell 3 gave no response to a field. Its ε∞ was very uneven or far too large, as a level in the gap can make it, and is left out. Cell 4 gave no response to a field. Its gap in r²SCAN is under 0.25 eV, which is too narrow for a finite field.", "run_times": ["melt and quenches on learned NEPs in LAMMPS, and an anneal on PET-MAD-S 1.6, 6 runs (100 atoms): 2,316 to 2,510 s each on 4 vCPUs (Intel Xeon).", "r²SCAN+rVV10 relaxation in VASP, 2 runs (100 atoms): 530 to 633 s each on 16 vCPUs (AMD EPYC).", "r²SCAN response to a field in VASP (100 atoms): 1,467 s on 16 vCPUs (Intel Xeon).", "a step, with no result: 9,174 s on 16 vCPUs (AMD EPYC).", "r²SCAN+rVV10 force constants in VASP (100 atoms): 793 s on 16 vCPUs (AMD EPYC).", "r²SCAN+rVV10 elastic constants in VASP, 2 runs (100 atoms): 537 to 1,072 s each on 16 vCPUs (AMD EPYC, Intel Xeon).", "HSE06 levels in VASP, 2 runs (100 atoms): 92 to 98 s each on 16 vCPUs (AMD EPYC, Intel Xeon).", "r²SCAN optical spectrum in VASP, 2 runs (100 atoms): 491 to 498 s each on 16 vCPUs (AMD EPYC).", "r²SCAN response to a field in VASP, with no result: 82 s on 16 vCPUs (AMD EPYC)."]}